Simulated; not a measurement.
{"formula": "Co5Rh", "space_group": "Cmmm", "property": "Bader charges", "method": {"name": "r²SCAN, with Bader's analysis of the density", "program": "our DFT code", "known_error": "In our tests on over 100 crystals, our DFT code's and VASP's mean charges of an element differed by 0.01 e in the median, and by about 0.3 e at most, in perchlorates, where our DFT code's match a calculation with all the electrons."}, "notes": ["Sites are numbered by element in the order of the structure's list, and are given only where an element's atoms differ by 0.05 e or more.", "A Bader charge is not an oxidation state: in a salt it's usually smaller, and in an alloy it also counts how the atoms share the space.", "Our own script averages the atoms' charges, and gives any maximum of the density on a bond between two like atoms of a non-metal or metalloid to those atoms.", "Electrons between the atoms, as in an electride, count as an atom's unless the density has a maximum there.", "The remaining notes are on the crystal's structure and ground state.", "r²SCAN puts the magnetic metals Cr, Fe and Co too low in energy beside many of their compounds, so one that has been made can seem unstable, most of all where that element is among its competing phases.", "r²SCAN can give a metal moments that are too large, or that the real one lacks, and can choose the wrong order."], "caution": "The crystal's structure or ground state is in some doubt; see the notes after the results.", "structure": {"cell": {"a": 3.591, "b": 10.781, "c": 3.567}, "sites": [["Co", "2a", 0, 0, 0], ["Co", "4i", 0, 0.3291, 0], ["Co", "4j", 0, 0.1701, 0.5], ["Rh", "2c", 0.5, 0, 0.5]], "relaxed_in": "r²SCAN", "starting_structure": "a calculated one from the Alexandria database"}, "values": {"mean_charges_e": {"Co": 0.11, "Rh": -0.57}, "charges_of_unlike_sites_e": {"Co1": 0.21, "Co2": 0.09, "Co3": 0.09}, "mean_basin_volumes_Å3": {"Co": 10.8, "Rh": 15.1}}, "ground_state": {"method": "r²SCAN", "program": "our DFT code", "energy_above_hull_meV_per_atom": 17, "magnetic_order": "ferromagnetic"}, "notes_on_the_results": {"notes": ["The remaining notes are on the crystal's structure and ground state.", "Another structure of this formula, one from Alexandria in space group Cm, lies 7 meV per atom below the crystal.", "The ground state leaves out spin–orbit coupling, which is strong on Rh, and can change or remove the moments, and with them the order and any gap."]}, "run_times": {"this_property": ["Our DFT code, r²SCAN single point with Bader charges (6 atoms, 1,344 k-points, spin-polarised): 3.0 min on 4 vCPUs (Intel Xeon)."]}}